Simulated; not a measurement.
{"formula": "AuBi2", "space_group": "Pa-3", "property": "Bader charges", "method": {"name": "r²SCAN+rVV10, with Bader's analysis of the density", "program": "our DFT code", "known_error": "In our tests on over 100 crystals, our DFT code's and VASP's mean charges of an element differed by 0.01 e in the median, and by about 0.3 e at most, in perchlorates, where our DFT code's match a calculation with all the electrons."}, "notes": ["A Bader charge is not an oxidation state: in a salt it's usually smaller, and in an alloy it also counts how the atoms share the space.", "Our own script averages the atoms' charges, and gives any maximum of the density on a bond between two like atoms of a non-metal or metalloid to those atoms.", "Electrons between the atoms, as in an electride, count as an atom's unless the density has a maximum there.", "The values leave out spin–orbit coupling."], "values": {"mean_charges_e": {"Au": -0.7, "Bi": 0.35}, "mean_basin_volumes_Å3": {"Au": 25.4, "Bi": 29.0}}, "structure": {"cell": {"a": 6.933}, "sites": [["Au", "4a", 0, 0, 0], ["Bi", "8c", 0.3723, 0.3723, 0.3723]], "relaxed_in": "r²SCAN+rVV10", "starting_structure": "a calculated one, made by putting other elements into a structure from the Materials Project or the Crystallography Open Database and relaxing it with the learned potential PET-OMat"}, "ground_state": {"method": "r²SCAN+rVV10", "program": "our DFT code", "energy_above_hull_meV_per_atom": 0, "magnetic_order": "none"}, "notes_on_the_results": {"notes": ["The remaining notes are on the crystal's structure and ground state.", "Spin–orbit coupling takes the ground state's density of states at the Fermi level from 0.47 to 0.60 per eV per atom."]}, "run_times": {"this_property": ["Our DFT code, r²SCAN+rVV10 single point with Bader charges (12 atoms, 250 k-points): 32 s on 4 vCPUs (Intel Xeon)."]}}